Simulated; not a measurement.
{"material": "amorphous Hf₀.₈Y₀.₂O₁.₉ on SiGe", "family": "amorphous insulators on silicon, germanium and other cubic channels", "design": {"channel": "SiGe", "host": "Hf", "guest": "Y", "share": 0.2, "nitrogen": 0}, "what": "one cell of amorphous Hf₀.₈Y₀.₂O₁.₉", "formula": "Hf24Y6O57", "method": "Quenched from the melt with the learned potential PET-MAD, which also gave the vibrations, and relaxed with its cell in r²SCAN (our DFT code). The gap with vibrations is from one snapshot, so its difference from the gap at rest is noisy. A gap is at Γ. It passes over one filled level for every 20 anions, and up to as many empty ones that are spread over fewer than ten atoms. The optical permittivity is from r²SCAN in VASP.", "check_against_measurements": {"summary": "This method failed its check, against internal photoemission from one group on 12 channels and photoemission from seven groups on silicon. Between channels, a change in the insulator's conduction edge over the channel's valence edge was 0.68 eV off (root mean square), where 0.5 was allowed and predicting no change gives 0.70. A change of insulator was 0.69 eV off for electrons, against 0.64, and 0.87 for holes, against 0.92. Without silica, both were about twice as far off as predicting no change. Against internal photoemission, the conduction edges of insulators other than silica lay 0.5 eV too low on silicon, on average, and 0.5 eV too high on germanium. Barriers for holes were 0.7 eV too high on average, and Al₂O₃'s and HfO₂'s on silicon 0.9 to 2.3 eV too high. Nine of the alloy channels weren't compared, SiGe among them. The channel's gap, which the barrier for electrons subtracts, is unchecked, as are the density, the permittivity and the bonds.", "properties": {}}, "caveats": ["By our own rule, a cell is partly crystallised if its cations' strongest Bragg peak is over half a perfect crystal's. Glassy ones have 0.15 to 0.4 of it, and some lie between.", "The hybrid's gaps of these glasses can miss those of real films by about 2 eV either way. Silica's is 9.9 eV against a measured 8.9 (Afanas'ev and Stesmans, 2000)."], "quench_ps": 14.1, "partly_crystallised": false, "density_g_cm3": 7.562, "optical_permittivity_zz": 3.804, "gap_ev": {"r2scan": 4.766, "hse06": 5.808, "dielectric_dependent_pbe0": 6.679, "dielectric_dependent_pbe0_with_vibrations": 6.286}, "cations": {"Hf": {"anions_around": 5.917, "median_bond_angstrom": 2.078}, "Y": {"anions_around": 6.167, "median_bond_angstrom": 2.303}}, "largest_force_left_ev_angstrom": 0.05, "structure_from_learned_potential": {"lattice_angstrom": [[10.791, 0.0, 0.0], [0.0, 10.791, 0.0], [0.0, 0.0, 10.791]], "sites_fractional": [["O", 0.6189, 0.829, 0.3682], ["O", 0.1026, 0.8659, 0.408], ["Hf", 0.5067, 0.3174, 0.148], ["Hf", 0.7203, 0.4936, 0.3257], ["O", 0.8076, 0.858, 0.7935], ["Y", 0.8947, 0.3225, 0.1259], ["Hf", 0.9451, 0.2557, 0.7966], ["O", 0.8525, 0.2633, 0.9436], ["O", 0.669, 0.3806, 0.1006], ["O", 0.0721, 0.3917, 0.7904], ["O", 0.0204, 0.3407, 0.4868], ["O", 0.5275, 0.95, 0.936], ["O", 0.9849, 0.6984, 0.9429], ["O", 0.5438, 0.3988, 0.3164], ["O", 0.9012, 0.1039, 0.3994], ["Hf", 0.5306, 0.1155, 0.8446], ["O", 0.2259, 0.6081, 0.959], ["O", 0.0938, 0.6517, 0.2175], ["Hf", 0.045, 0.4691, 0.6268], ["Y", 0.9246, 0.7398, 0.1386], ["Y", 0.184, 0.0307, 0.7276], ["Hf", 0.0194, 0.7693, 0.5412], ["O", 0.5179, 0.6299, 0.4866], ["Y", 0.6593, 0.4416, 0.7078], ["O", 0.2368, 0.427, 0.5904], ["O", 0.7417, 0.7384, 0.0001], ["O", 0.288, 0.6613, 0.7311], ["O", 0.8169, 0.3294, 0.3196], ["Hf", 0.363, 0.5322, 0.8605], ["Hf", 0.0315, 0.022, 0.3041], ["O", 0.4446, 0.4823, 0.6865], ["Hf", 0.6753, 0.7393, 0.5319], ["O", 0.0907, 0.1486, 0.8765], ["O", 0.1716, 0.8983, 0.8996], ["Hf", 0.196, 0.2773, 0.4422], ["Hf", 0.3278, 0.5942, 0.562], ["Hf", 0.1335, 0.7288, 0.8405], ["O", 0.8896, 0.8887, 0.2682], ["Hf", 0.7247, 0.9292, 0.9658], ["O", 0.8337, 0.5435, 0.1685], ["O", 0.8469, 0.849, 0.5449], ["O", 0.9075, 0.9396, 0.0094], ["O", 0.3906, 0.2581, 0.4928], ["Y", 0.7305, 0.9895, 0.322], ["Hf", 0.6749, 0.562, 0.0436], ["O", 0.5168, 0.5528, 0.9467], ["O", 0.6038, 0.6126, 0.2166], ["O", 0.1081, 0.8491, 0.6747], ["O", 0.2247, 0.4141, 0.3214], ["O", 0.0021, 0.1343, 0.1507], ["Hf", 0.4814, 0.7152, 0.3154], ["O", 0.7657, 0.5133, 0.8851], ["Hf", 0.8465, 0.2563, 0.499], ["Hf", 0.8344, 0.6758, 0.8237], ["O", 0.3865, 0.8678, 0.238], ["O", 0.2568, 0.1122, 0.0581], ["O", 0.313, 0.3517, 0.8513], ["O", 0.1222, 0.6138, 0.5216], ["O", 0.7105, 0.0685, 0.8257], ["O", 0.3184, 0.7284, 0.4311], ["O", 0.6174, 0.8975, 0.6176], ["Hf", 0.3579, 0.2877, 0.6786], ["O", 0.3373, 0.6368, 0.2094], ["O", 0.5231, 0.164, 0.2623], ["O", 0.6644, 0.9863, 0.1325], ["O", 0.1773, 0.1223, 0.3565], ["Hf", 0.2186, 0.7823, 0.2771], ["Hf", 0.768, 0.9851, 0.6612], ["Hf", 0.0747, 0.0129, 0.0222], ["O", 0.5469, 0.2616, 0.7196], ["O", 0.1222, 0.9033, 0.1655], ["O", 0.3403, 0.3846, 0.0882], ["O", 0.8651, 0.3772, 0.6647], ["O", 0.7058, 0.6388, 0.6869], ["O", 0.8992, 0.1329, 0.6557], ["O", 0.1941, 0.197, 0.6208], ["Hf", 0.5589, 0.2503, 0.4301], ["Hf", 0.2122, 0.2729, 0.9884], ["O", 0.0914, 0.3792, 0.0792], ["Hf", 0.2096, 0.5088, 0.1694], ["O", 0.5012, 0.1936, 0.0054], ["Y", 0.4522, 0.0147, 0.1175], ["O", 0.7914, 0.6189, 0.4351], ["O", 0.6873, 0.126, 0.4946], ["O", 0.3647, 0.1073, 0.7625], ["O", 0.6831, 0.3749, 0.5081], ["O", 0.9834, 0.6402, 0.7079]]}, "structure_after_r2scan": {"lattice_angstrom": [[10.755, -0.017, -0.132], [-0.017, 10.684, 0.094], [-0.132, 0.094, 10.951]], "sites_fractional": [["O", 0.6185, 0.8294, 0.3673], ["O", 0.1005, 0.8606, 0.4072], ["Hf", 0.5059, 0.3162, 0.1475], ["Hf", 0.7246, 0.4943, 0.3241], ["O", 0.8052, 0.8579, 0.794], ["Y", 0.8935, 0.3239, 0.1238], ["Hf", 0.9387, 0.2533, 0.7974], ["O", 0.8506, 0.2627, 0.943], ["O", 0.6688, 0.3798, 0.1018], ["O", 0.0763, 0.3842, 0.7943], ["O", 0.0213, 0.3411, 0.4917], ["O", 0.5271, 0.9502, 0.9345], ["O", 0.9862, 0.6976, 0.9427], ["O", 0.5465, 0.3962, 0.3134], ["O", 0.9011, 0.1026, 0.3988], ["Hf", 0.5321, 0.1199, 0.8488], ["O", 0.227, 0.6055, 0.955], ["O", 0.0945, 0.6501, 0.2139], ["Hf", 0.0477, 0.4674, 0.6311], ["Y", 0.9269, 0.7441, 0.1354], ["Y", 0.1828, 0.0318, 0.7322], ["Hf", 0.017, 0.7705, 0.5422], ["O", 0.5212, 0.6255, 0.4851], ["Y", 0.6626, 0.442, 0.6996], ["O", 0.239, 0.4294, 0.5923], ["O", 0.7445, 0.7389, 0.9981], ["O", 0.2878, 0.6666, 0.731], ["O", 0.8201, 0.3288, 0.3185], ["Hf", 0.3667, 0.5384, 0.8595], ["Hf", 0.0291, 0.0208, 0.3041], ["O", 0.4483, 0.4886, 0.69], ["Hf", 0.6765, 0.7387, 0.5293], ["O", 0.0862, 0.1473, 0.8752], ["O", 0.1692, 0.8988, 0.9033], ["Hf", 0.1951, 0.2759, 0.4454], ["Hf", 0.3287, 0.5991, 0.5666], ["Hf", 0.1325, 0.7291, 0.8411], ["O", 0.8871, 0.887, 0.2681], ["Hf", 0.7267, 0.9297, 0.9636], ["O", 0.8358, 0.5442, 0.1689], ["O", 0.8442, 0.8529, 0.5459], ["O", 0.9088, 0.9402, 0.0106], ["O", 0.3913, 0.2617, 0.4957], ["Y", 0.7291, 0.9905, 0.3186], ["Hf", 0.6758, 0.5635, 0.0441], ["O", 0.5112, 0.5654, 0.9594], ["O", 0.6069, 0.6142, 0.2159], ["O", 0.1066, 0.8518, 0.6744], ["O", 0.2176, 0.4089, 0.319], ["O", 0.0005, 0.1337, 0.1517], ["Hf", 0.4822, 0.7109, 0.3145], ["O", 0.7583, 0.5134, 0.8858], ["Hf", 0.8487, 0.2536, 0.497], ["Hf", 0.8349, 0.6748, 0.8249], ["O", 0.3856, 0.8637, 0.2335], ["O", 0.2543, 0.1188, 0.0533], ["O", 0.3198, 0.3552, 0.8504], ["O", 0.1207, 0.6154, 0.5258], ["O", 0.7099, 0.0691, 0.8219], ["O", 0.3208, 0.7293, 0.4315], ["O", 0.6123, 0.8903, 0.6165], ["Hf", 0.3604, 0.2902, 0.68], ["O", 0.3366, 0.6315, 0.215], ["O", 0.5217, 0.1601, 0.2624], ["O", 0.666, 0.9853, 0.1284], ["O", 0.175, 0.1196, 0.3644], ["Hf", 0.2181, 0.7794, 0.2791], ["Hf", 0.7608, 0.9847, 0.6589], ["Hf", 0.0783, 0.0157, 0.025], ["O", 0.5496, 0.2633, 0.7202], ["O", 0.1212, 0.9043, 0.1687], ["O", 0.3378, 0.3835, 0.0873], ["O", 0.8674, 0.3794, 0.6645], ["O", 0.7119, 0.6381, 0.6831], ["O", 0.8975, 0.1318, 0.6556], ["O", 0.1962, 0.198, 0.6232], ["Hf", 0.5562, 0.2471, 0.4282], ["Hf", 0.2067, 0.2815, 0.9779], ["O", 0.0881, 0.382, 0.0727], ["Hf", 0.208, 0.5055, 0.1681], ["O", 0.5047, 0.1943, 0.0075], ["Y", 0.4537, 0.0112, 0.1136], ["O", 0.7958, 0.6173, 0.4363], ["O", 0.6862, 0.1201, 0.4943], ["O", 0.3656, 0.1097, 0.767], ["O", 0.6853, 0.3692, 0.505], ["O", 0.9848, 0.6387, 0.7116]]}, "run_times": ["r²SCAN and HSE06 on the channel's crystal in our DFT code (8 atoms): 40 s on 16 vCPUs (AMD EPYC).", "melt, quench and vibrations of the glass with PET-MAD, 6 runs (87 atoms): 1,227 to 1,283 s each on 4 vCPUs (AMD EPYC).", "r²SCAN relaxation of the glass in our DFT code, 6 runs (87 atoms): 89 to 566 s each on 16 vCPUs (AMD EPYC, Intel Xeon).", "levels of the glass in our DFT code, once with HSE06 and twice with dielectric-dependent PBE0, 6 runs (87 atoms): 328 to 394 s each on 16 vCPUs (AMD EPYC).", "melt and quench of the insulator on the channel with PET-MAD, 10 runs (220 atoms): 454 to 1,234 s each on 16 vCPUs (AMD EPYC, Intel Xeon).", "r²SCAN relaxation of the stack in our DFT code, 10 runs (220 atoms): 200 to 458 s each on 16 vCPUs (AMD EPYC)."]}